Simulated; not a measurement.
{"formula": "Ti4AuC2Sb", "space_group": "P-6m2", "property": "Mössbauer parameters", "of": {"nucleus": "197Au"}, "method": {"name": "r²SCAN", "program": "dft", "known_error": "Those of linear gold(I) were 11 to 38% too small, and those of square-planar gold(III) up to 1.9 mm/s off, most of all where the measured one is near zero."}, "notes": ["Spin–orbit coupling is left out, which can move the gradients at and beside Au and Sb. In our tests it moved some heavy elements' by next to nothing, and Bi's in Bi₂Se₃ by over half.", "The line was fitted to shifts from −1.47 to +2.45 mm/s, so one outside that range may be further off."], "values": {"sites": {"Au": {"isomer_shift_mm_per_s": null, "quadrupole_splitting_mm_per_s": -3.75, "Vzz_1e21_V_per_m2": -35.4, "asymmetry": 0, "Vzz_axis": "along c"}}}, "structure": {"cell": {"a": 3.147, "c": 13.401}, "sites": [["Ti", "2g", 0, 0, 0.3326], ["Ti", "2h", "1/3", "2/3", 0.1642], ["Au", "1a", 0, 0, 0], ["C", "2i", "2/3", "1/3", 0.2484], ["Sb", "1d", "1/3", "2/3", 0.5]], "relaxed_in": "r²SCAN", "starting_structure": "a calculated one from the Open Quantum Materials Database"}, "ground_state": {"method": "r²SCAN", "program": "dft", "energy_above_hull_meV_per_atom": 43, "magnetic_order": "none"}, "notes_on_the_results": {"notes": ["The parameters are for atoms at rest. Velocities are for the γ ray of 77.3 keV. The splitting has the sign of eQVzz, for the ground level's tabulated quadrupole moment Q of +547 mb (Stone, IAEA, INDC(NDS)-0833, 2021).", "At Au the isomer shift comes out as +4.78 mm/s.", "By Löwdin's projections in the DFT code, Au's d orbitals hold 9.62 electrons, and dxy + dx²−y² − (dxz + dyz)/2 − dz² is +0.06, with z along the axis of Vzz. These counts move charge from anions to cations, so they compare only between sites with like neighbours, and to about 0.03 electron. A positive imbalance makes Vzz more positive, but uneven p orbitals, which aren't counted, often outweigh it.", "The isomer shift is against a source in Pt, from the density at the nucleus by a straight line that is fitted to the measured shifts of 12 sites. It misses those by nearly a fifth of their range, so the shift isn't given as a value."]}, "run_times": {"this_property": ["r²SCAN single point with electric field gradients (8 atoms, 4,056 k-points): 51 s on 4 vCPUs (Intel Xeon).", "r²SCAN single point with electric field gradients on a coarser k-mesh as a check (8 atoms, 2,000 k-points): 1.8 min on 4 vCPUs (Intel Xeon).", "r²SCAN single point (8 atoms, 1,024 k-points): 37 s on 4 vCPUs (Intel Xeon).", "Together these used 13 vCPU-minutes."]}}